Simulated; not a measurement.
{"formula": "ScAlO3", "space_group": "Pnma", "property": "a first look at the mean thermal expansion and, from orthorhombic up, each axis's", "method": {"name": "quasi-harmonic phonons in a learned potential, starting from the crystal as relaxed in r²SCAN", "program": "the learned potential PET-MAD", "settings": {"potential": "PET-MAD"}, "run_in": "PET-MAD", "by_quantity": ["bulk modulus: PET-MAD, Reuss's bound at 300 K, on a structure that the potential relaxed and DFT didn't", "Grüneisen parameter: PET-MAD, quasi-harmonic to first order, on a structure that the potential relaxed and DFT didn't, at 300 K", "heat capacity: PET-MAD, quasi-harmonic to first order, at constant pressure, on a structure that the potential relaxed and DFT didn't, at 300 K", "linear thermal expansion: PET-MAD, quasi-harmonic to first order, on a structure that the potential relaxed and DFT didn't, at 300 K; a mean over directions", "mean linear thermal expansion: PET-MAD, quasi-harmonic to first order, on a structure that the potential relaxed and DFT didn't; a mean over directions"], "in_general": "The potential, not DFT, relaxes the crystal, whose phonons are calculated with it pulled and pushed. Grüneisen's relation gives the expansion, at the volume of 0 K. A potential's phonons can change erratically with strain. Which axis expands most is often wrong. The potential gives the forces and stresses. Our own scripts relax the crystal and take its compliance and force constants by finite differences, phonopy interpolates those, and the scripts sum over the modes.", "caveats": ["The phonons are on a dense mesh, with the crystal pulled and pushed a little. The axes are those of its cell in Pnma, with a = 5.21, b = 7.23 and c = 4.94 Å. The values along them are very unsure: the length of our pulls alone can part two equivalent directions by 10 × 10⁻⁶/K, as it did when hcp Zr was treated as orthorhombic. It leaves out electrons, spins, defects, melting and other changes of phase, and any anharmonicity beyond the modes' shift with strain.", "This first-order formula was chosen here over the full quasi-harmonic one because it matched measured expansions better, and this crystal may have been among those compared."]}, "structure": {"cell": {"a": 5.223, "b": 7.211, "c": 4.928}, "sites": [["Sc", "4c", 0.0695, 0.25, 0.4783], ["Al", "4a", 0, 0, 0], ["O", "4c", 0.4555, 0.25, 0.6208], ["O", "8d", 0.1948, 0.5617, 0.6916]], "relaxed_in": "r²SCAN", "starting_structure": "a measured one from the Crystallography Open Database"}, "values": {"mean_linear_thermal_expansion_at_300_K_by_a_learned_potential_in_10⁻⁶/K": 7.6, "mean_linear_thermal_expansion_from_300_to_1000_K_by_a_learned_potential_in_10⁻⁶/K": 9.6, "mean_Grüneisen_parameter_at_300_K_by_a_learned_potential": 1.51, "thermal_pressure_coefficient_at_300_K_by_a_learned_potential_in_MPa/K": 4.72, "Reuss_bulk_modulus_at_300_K_by_a_learned_potential_in_GPa": "204.5 (and 213.6 at 0 K without vibrations)", "heat_capacity_at_constant_pressure_at_300_K_by_a_learned_potential_in_J/(K·mol_of_atoms)": 17.8, "thermal_expansion_along_a_at_300_K_by_a_learned_potential_in_10⁻⁶/K": 6.9, "thermal_expansion_along_b_at_300_K_by_a_learned_potential_in_10⁻⁶/K": 6.2, "thermal_expansion_along_c_at_300_K_by_a_learned_potential_in_10⁻⁶/K": 9.6}, "notes_on_the_results": {"notes": ["Thermal expansion, quasi-harmonic to first order, in the learned potential PET-MAD, which learned r²SCAN. The potential itself relaxed the crystal, to 9.30 Å³ per atom, and every value here is for that structure, which DFT didn't relax. The phonons are on a dense mesh, with the crystal pulled and pushed a little. The axes are those of its cell in Pnma, with a = 5.21, b = 7.23 and c = 4.94 Å. The values along them are very unsure: the length of our pulls alone can part two equivalent directions by 10 × 10⁻⁶/K, as it did when hcp Zr was treated as orthorhombic. It leaves out electrons, spins, defects, melting and other changes of phase, and any anharmonicity beyond the modes' shift with strain.", "At 300 K the mean linear coefficient is 7.6 × 10⁻⁶/K: 6.9 along a, 6.2 along b and 9.6 along c. The mean coefficient is 2.1 at 100 K, 5.5 at 200 K, 8.7 at 400 K, 9.3 at 500 K, 9.9 at 700 K, 10.3 at 1000 K and 10.4 at 1300 K, and averages 9.6 from 300 to 1000 K. The modes and the stiffness are kept as at 0 K, so a real crystal's coefficient usually rises further when hot.", "At 300 K the coefficient is the mean Grüneisen parameter, 1.51, times the heat capacity, 3.12 J/(K cm³), over three times the bulk modulus, 206.8 GPa by Reuss's bound, all at the volume that zero-point motion gives at 0 K. The first two multiply to the thermal pressure coefficient, by which the pressure rises at fixed volume: 4.72 MPa/K.", "The lowest third of the modes, at 232 cm⁻¹ on average and with 47% of their kinetic energy on Sc, have a Grüneisen parameter of 1.54, and add 3.3 × 10⁻⁶/K to the mean coefficient. For the middle third (428 cm⁻¹, 62% on O) those are 1.53 and 2.6, and for the highest (614 cm⁻¹, 81% on O) 1.43 and 1.7.", "If the cell were held, the thermal pressure would grow by 5.05 along a, 4.09 along b and 5.40 along c, in MPa/K. The compliances that turn that into strain, at the volume of 0 K, are S₁₁ = 2.88, S₂₂ = 4.55, S₃₃ = 3.14, S₁₂ = −1.20, S₁₃ = −0.51 and S₂₃ = −1.17 per TPa.", "Zero-point motion changes the static crystal's volume by +0.94%, and warming to 300 K by a further +0.34%. That takes the bulk modulus from the static crystal's 213.6 GPa to 204.5. The heat capacity at 300 K is 17.6 J/(K·mol of atoms) at constant volume, and 17.8 at constant pressure."]}, "run_times": {"this_calculation": ["The learned potential PET-MAD, relaxation (20 atoms): 15 s on 4 vCPUs (Intel Xeon).", "The learned potential PET-MAD, relaxation, and quasi-harmonic phonons in supercells (20-atom unit cell): 6.5 min on 4 vCPUs (Intel Xeon).", "Together these used 27 vCPU-minutes."]}}